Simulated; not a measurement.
{"formula": "C14H15NO5", "space_group": "P-1", "property": "orbital make-up of the electronic states", "method": {"name": "r²SCAN+rVV10, with Löwdin's projections of the states", "program": "our DFT code", "known_error": "In our tests on 61 crystals, our DFT code and VASP agreed within 0.05 eV on a centre and 1 point on a share nine times in ten, but another choice of orbitals often changes a share by 10 to 60% of itself, and typically moves a centre by 0.1 eV, or by 0.3 for an early metal's d and 0.7 for a metal's p."}, "notes": ["Our DFT code projects the states on free atoms' orbitals, made orthogonal by Löwdin's method, and our own script averages over energy, so counts and shares are approximate.", "A shell's centre is the mean energy of the middle 80% of its filled states, over all its element's atoms, and its marks are the means around their 10% and 90% points. Its count includes its share of the bonds, so a formally empty shell has one too.", "Energies are from the valence-band top, and states are counted down to −12 eV. A shell may have gaps between its marks, so its centre is a mean and needn't be a level. Weight in a distant band can pull a mark far out, and the centre too.", "The shares of the highest filled and the lowest empty state are means over any states that are degenerate with them. Those within 0.3 eV can differ, since a flatter band nearby can outweigh that state.", "The rest of the states lies in shells that aren't named, such as most elements' outer s, or in no orbital, as between the atoms.", "The remaining notes are on the crystal's structure and ground state.", "In a crystal of molecules, the gap in r²SCAN+rVV10 was typically 35 to 45% narrower than by G₀W₀ in our tests."], "caution": "Some of these results are doubtful; see the notes after them.", "values": {"filled_shells": {"C 2p": {"electrons_per_atom": 2.7, "centre_eV": -5.24, "lower_mark_eV": -9.6, "upper_mark_eV": -1.4}, "H 1s": {"electrons_per_atom": 0.7, "centre_eV": -5.54, "lower_mark_eV": -9.6, "upper_mark_eV": -3.2}, "O 2p": {"electrons_per_atom": 4.4, "centre_eV": -4.28, "lower_mark_eV": -9.1, "upper_mark_eV": -1.3}, "N 2p": {"electrons_per_atom": 3.6, "centre_eV": -6.27, "lower_mark_eV": -10.7, "upper_mark_eV": -1.2}}, "shares_within_0.3_eV_of_the_valence_band_top_percent": {"C 2p": 67, "N 2p": 18, "O 2p": 13, "the rest": 1}, "shares_within_0.3_eV_of_the_conduction_band_bottom_percent": {"C 2p": 73, "O 2p": 15, "N 2p": 6, "H 1s": 1, "the rest": 5}, "shares_of_the_highest_filled_state_percent": {"C 2p": 69, "N 2p": 20, "O 2p": 10, "the rest": 1}, "shares_of_the_lowest_empty_state_percent": {"C 2p": 74, "O 2p": 14, "N 2p": 5, "H 1s": 2, "the rest": 6}}, "structure": {"cell": {"a": 6.031, "b": 9.19, "c": 11.851, "alpha": 95.25, "beta": 102.2, "gamma": 102.87}, "sites": [["C", "2i", 0.0065, 0.1014, 0.1358], ["C", "2i", 0.0698, 0.3117, 0.8312], ["C", "2i", 0.0731, 0.9463, 0.6471], ["C", "2i", 0.0812, 0.5719, 0.6932], ["C", "2i", 0.148, 0.1278, 0.3442], ["C", "2i", 0.175, 0.4345, 0.6736], ["C", "2i", 0.1599, 0.7469, 0.2463], ["C", "2i", 0.1886, 0.1508, 0.2351], ["C", "2i", 0.1818, 0.7602, 0.3705], ["C", "2i", 0.2151, 0.975, 0.8564], ["C", "2i", 0.2544, 1.0011, 0.7472], ["C", "2i", 0.2886, 0.6409, 0.0299], ["C", "2i", 0.3847, 0.4661, 0.6216], ["C", "2i", 0.3525, 0.8194, 0.2027], ["H", "2i", 0.0355, 0.1241, 0.0514], ["H", "2i", 0.0349, 0.6146, 0.6109], ["H", "2i", 0.0722, 0.4542, 0.2705], ["H", "2i", 0.1102, 0.9608, 0.5628], ["H", "2i", 0.1332, 0.6367, -0.0375], ["H", "2i", 0.2153, 0.6606, 0.7539], ["H", "2i", 0.2886, 0.1666, 0.4222], ["H", "2i", 0.3536, 1.0141, 0.9345], ["H", "2i", 0.3617, 0.207, 0.227], ["H", "2i", 0.3407, 0.5145, 0.5417], ["H", "2i", 0.4336, 0.6229, 0.994], ["H", "2i", 0.2494, 0.5585, 0.0877], ["H", "2i", 0.436, 0.3619, 0.6019], ["H", "2i", 0.4912, 0.0591, 0.644], ["H", "2i", 0.5297, 0.5472, 0.6826], ["O", "2i", -0.0006, 0.6824, 0.4081], ["O", "2i", 0.128, 0.3004, 0.9339], ["O", "2i", 0.2437, 0.3783, 0.7804], ["O", "2i", 0.3488, 0.8376, 0.4466], ["O", "2i", 0.3708, 0.7917, 0.0947], ["N", "2i", 0.471, 0.0753, 0.7278]], "relaxed_in": "r²SCAN+rVV10", "starting_structure": "a measured one from the Crystallography Open Database"}, "ground_state": {"method": "r²SCAN+rVV10", "program": "our DFT code", "energy_above_hull_meV_per_atom": 202, "magnetic_order": "none"}, "notes_on_the_results": {"notes": ["What a shell has below the lowest energy that is counted, as in the 2s bands of N, O and F, is left out, so its count can be short. That limit may run through a band here, so the marks and centres of N 2p may depend on it.", "The remaining notes are on the crystal's structure and ground state.", "Its volume ends 8% smaller than in the measured structure from which it began. The calculation leaves out thermal and zero-point expansion."]}, "run_times": {"this_property": ["Our DFT code, r²SCAN+rVV10 single point with density of states (70 atoms, 45 k-points, 350-point k-mesh for the density of states): 6.4 min on 16 vCPUs (Intel Xeon)."]}}